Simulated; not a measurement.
{"formula": "La2YPt3Ge4", "space_group": "P-4m2", "property": "Bader charges", "method": {"name": "r²SCAN, with Bader's analysis of the density", "program": "our DFT code", "known_error": "In our tests on over 100 crystals, our DFT code's and VASP's mean charges of an element differed by 0.01 e in the median, and by about 0.3 e at most, in perchlorates, where our DFT code's match a calculation with all the electrons."}, "notes": ["Sites are numbered by element in the order of the structure's list, and are given only where an element's atoms differ by 0.05 e or more.", "A Bader charge is not an oxidation state: in a salt it's usually smaller, and in an alloy it also counts how the atoms share the space.", "Our own script averages the atoms' charges, and gives any maximum of the density on a bond between two like atoms of a non-metal or metalloid to those atoms.", "Electrons between the atoms, as in an electride, count as an atom's unless the density has a maximum there.", "The values leave out spin–orbit coupling."], "structure": {"cell": {"a": 4.358, "c": 11.142}, "sites": [["La", "2g", 0, 0.5, 0.2706], ["Y", "1a", 0, 0, 0], ["Pt", "1b", 0.5, 0.5, 0], ["Pt", "2g", 0, 0.5, 0.6119], ["Ge", "1c", 0.5, 0.5, 0.5], ["Ge", "1d", 0, 0, 0.5], ["Ge", "2g", 0, 0.5, 0.8367]], "relaxed_in": "r²SCAN", "starting_structure": "a calculated one from the Alexandria database"}, "values": {"mean_charges_e": {"La": 1.61, "Y": 1.66, "Pt": -1.31, "Ge": -0.24}, "charges_of_unlike_sites_e": {"Pt1": -1.36, "Pt2": -1.28, "Ge1": 0.32, "Ge2": 0.32, "Ge3": -0.8}, "mean_basin_volumes_Å3": {"La": 22.1, "Y": 15.2, "Pt": 25.1, "Ge": 19.2}}, "ground_state": {"method": "r²SCAN", "program": "our DFT code", "energy_above_hull_meV_per_atom": 110, "magnetic_order": "none"}, "run_times": {"this_property": ["Our DFT code, r²SCAN single point with Bader charges (10 atoms, 384 k-points): 67 s on 4 vCPUs (Intel Xeon)."]}}